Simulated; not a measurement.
{"formula": "YGa6", "space_group": "P4/nbm", "property": "electric field gradients and quadrupole couplings", "method": {"name": "r²SCAN", "program": "dft", "known_error": "In our tests on 74 crystals, 83 quadrupole couplings of various elements lay typically 10% from the measured ones, and within 25% four times in five, though small ones can be far off."}, "notes": ["The gradients are for atoms at rest. Vzz is the tensor's principal value of largest size. A coupling is the size of eQVzz/h, for the isotope's tabulated quadrupole moment Q (Stone, IAEA, INDC(NDS)-0833, 2021). A site's number counts its element's sites in the structure's order."], "caution": "Some of these results are doubtful; see the notes after them.", "structure": {"origin_choice": 2, "cell": {"a": 5.933, "c": 7.505}, "sites": [["Y", "2c", 0.75, 0.25, 0], ["Ga", "4g", 0.25, 0.25, 0.1616], ["Ga", "8m", 0.064, 0.936, 0.3499]], "relaxed_in": "r²SCAN", "starting_structure": "a measured one from the Crystallography Open Database"}, "values": {"sites": {"Y": {"Vzz_1e21_V_per_m2": -2.23, "asymmetry": 0.0}, "Ga1": {"Vzz_1e21_V_per_m2": -0.72, "asymmetry": 0.0, "Vzz_axis": "along c (towards a neighbouring Ga)", "isotope": "69Ga", "quadrupole_coupling_size_MHz": 2.99, "highest_NQR_line_MHz": 1.5}, "Ga2": {"Vzz_1e21_V_per_m2": -9.7, "asymmetry": 0.63, "Vzz_axis": "towards a neighbouring Ga", "isotope": "69Ga", "quadrupole_coupling_size_MHz": 40.1, "highest_NQR_line_MHz": 21.3}}}, "ground_state": {"method": "r²SCAN", "program": "dft", "energy_above_hull_meV_per_atom": 0, "magnetic_order": "none"}, "notes_on_the_results": {"notes": ["By Löwdin's projections, Ga1's p orbital along the axis of Vzz holds 0.77 electrons, and the two across it 0.79 each on average; Ga2's p orbital along the axis of Vzz holds 0.78 electrons, and the two across it 0.58 each on average. These counts move charge from anions to cations, so they compare only between sites with like neighbours, and to about 0.03 electron. In our tests such counts followed large changes of a gradient, but not always those of about 10%.", "At Y, a coarser mesh of k-points may change the gradient by up to a quarter, or by 0.04 × 10²¹ V/m² where it is small."]}, "run_times": {"this_property": ["r²SCAN single point with electric field gradients (14 atoms, 720 k-points): 12 s on 16 vCPUs (AMD EPYC).", "r²SCAN single point with electric field gradients (14 atoms, 360 k-points): 17 s on 4 vCPUs (AMD EPYC).", "r²SCAN single point (14 atoms, 360 k-points): 24 s on 4 vCPUs (AMD EPYC).", "Together these used 5.9 vCPU-minutes."]}}